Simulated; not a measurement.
{"formula": "LiVO2F2", "space_group": "P2_1/m", "property": "Bader charges", "method": {"name": "r²SCAN, with Bader's analysis of the density", "program": "our DFT code", "known_error": "In our tests on over 100 crystals, our DFT code's and VASP's mean charges of an element differed by 0.01 e in the median, and by about 0.3 e at most, in perchlorates, where our DFT code's match a calculation with all the electrons."}, "notes": ["Sites are numbered by element in the order of the structure's list, and are given only where an element's atoms differ by 0.05 e or more.", "A Bader charge is not an oxidation state: in a salt it's usually smaller, and in an alloy it also counts how the atoms share the space.", "Our own script averages the atoms' charges, and gives any maximum of the density on a bond between two like atoms of a non-metal or metalloid to those atoms.", "The remaining notes are on the crystal's structure and ground state.", "In our tests on thirteen oxides of pentavalent V, the gap in r²SCAN was from 13% narrower than the measured one to 30% wider, and more often wider."], "caution": "The crystal's structure or ground state is in some doubt; see the notes after the results.", "structure": {"cell": {"a": 6.152, "b": 3.461, "c": 6.604, "beta": 111.29}, "sites": [["Li", "2e", 0.1636, 0.25, 0.1982], ["V", "2e", 0.3473, 0.25, 0.7648], ["O", "2e", 0.1937, 0.25, 0.5143], ["O", "2e", 0.5998, 0.25, 0.1525], ["F", "2e", 0.1077, 0.25, 0.8839], ["F", "2e", 0.6441, 0.25, 0.7457]], "relaxed_in": "r²SCAN", "starting_structure": "a calculated one from the Materials Project"}, "values": {"mean_charges_e": {"Li": 0.93, "V": 2.39, "O": -0.92, "F": -0.74}, "charges_of_unlike_sites_e": {"O1": -0.77, "O2": -1.06}, "mean_basin_volumes_Å3": {"Li": 3.3, "V": 6.4, "O": 13.9, "F": 14.0}}, "ground_state": {"method": "r²SCAN", "program": "our DFT code", "energy_above_hull_meV_per_atom": 21, "magnetic_order": "none"}, "notes_on_the_results": {"notes": ["The remaining notes are on the crystal's structure and ground state.", "The crystal lies 21 meV per atom above another structure of this formula, one from our own calculations in space group Pc."]}, "run_times": {"this_property": ["Our DFT code, r²SCAN single point with Bader charges (12 atoms, 300 k-points): 30 s on 4 vCPUs (Intel Xeon)."]}}